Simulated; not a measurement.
{"formula": "RePCl9", "space_group": "P-1", "property": "magnetic ordering temperature, exchange couplings and magnons", "method": {"name": "r²SCAN+rVV10 fit to collinear orders' energies, with a classical Monte Carlo", "program": "The DFT code and UppASD 6.0.2", "known_error": "On insulators in our tests, it came within a quarter of the measured ordering temperature for 8 of 17, and was mostly too high."}, "notes": ["The couplings are from the energies of collinear orders, with the relaxed crystal held. 14 runs were made, in cells of up to 44 atoms. The k-meshes have 12 to 24 points.", "The Curie–Weiss temperature is much rougher than an ordering temperature, and can have the wrong sign where couplings compete.", "A coupling's neighbours are the number of such pairs that an atom of its first site has, on average.", "With the same couplings, quantum spins S would have mean-field and Curie–Weiss temperatures (S + 1)/S times as large as these classical ones.", "The values leave out spin–orbit coupling.", "The remaining notes are on the crystal's structure and ground state.", "Without a U, the gap in r²SCAN+rVV10 of a compound with moments on an open d shell can be several times too narrow.", "With spin–orbit coupling a gap in r²SCAN+rVV10 is usually too narrow, so it needn't be nearer the real one than the gap without.", "The magnetic orders were compared without spin–orbit coupling, which is strong on Re, and can change which is lowest.", "r²SCAN+rVV10 can choose the wrong magnetic order, or give one to a crystal that really has none."], "caution": "Some of these results are doubtful; see the notes after them.", "values": {"neel_temperature_K": 7.6, "mean_field_temperature_K": 37, "curie_weiss_temperature_K": 17, "model_keeps_the_order": true, "magnon_bandwidth_meV": 11, "fastest_magnon_speed_km_per_s": 1.7, "mean_spins_with_what_they_induce_μB": {"Re": 3.0}, "chief_couplings": [{"pair": "Re–Re", "distance_Å": 3.69, "neighbours": 1, "spins": "parallel", "J_meV": 7.04}, {"pair": "Re–Re", "distance_Å": 6.78, "neighbours": 2, "spins": "opposed", "J_meV": -0.12}, {"pair": "Re–Re", "distance_Å": 6.8, "neighbours": 1, "spins": "opposed", "J_meV": -1.04}, {"pair": "Re–Re", "distance_Å": 7.11, "neighbours": 1, "spins": "opposed", "J_meV": -1.37}]}, "structure": {"cell": {"a": 6.78, "b": 8.893, "c": 9.302, "alpha": 100.25, "beta": 95.46, "gamma": 96.22}, "sites": [["Re", "2i", 0.1135, 0.1285, 0.1731], ["P", "2i", 0.4517, 0.3149, 0.7212], ["Cl", "2i", 0.0168, 0.7438, 0.6251], ["Cl", "2i", 0.084, 0.3393, 0.0579], ["Cl", "2i", 0.1287, 0.9126, 0.2844], ["Cl", "2i", 0.2199, 0.9853, 0.9489], ["Cl", "2i", 0.2381, 0.4463, 0.7303], ["Cl", "2i", 0.337, 0.5947, 0.3779], ["Cl", "2i", 0.3458, 0.1111, 0.6115], ["Cl", "2i", 0.4431, 0.2153, 0.2601], ["Cl", "2i", 0.4406, 0.6946, 0.0798]], "relaxed_in": "r²SCAN+rVV10", "starting_structure": "a measured one from the Crystallography Open Database"}, "ground_state": {"method": "r²SCAN+rVV10", "program": "dft", "energy_above_hull_meV_per_atom": 0, "magnetic_order": "antiferromagnetic"}, "notes_on_the_results": {"notes": ["They are fitted to E = −Σ J e·e over pairs of unit vectors, so a positive J favours parallel spins. There are 5 couplings, out to 8.1 Å, which take in those of longer bonds. Of the couplings, 1 is too small to tell from none, and taken as none. The fit misses the energies by 0.03 meV per spin, where those energies span 9.5 meV per spin.", "All of one atom's couplings add up to: Re +9.69 meV. In such a sum each counts as positive where it favours this order. In the model, parallel spins lie 2.6 meV per spin above this order, with the structure held.", "In the model this order is stable against every small turn, so no spiral, canting or other order lies lower.", "In one direction its order has next to no stiffness, since its layers or chains are hardly coupled or since couplings cancel, and a lone layer or chain of such spins never quite orders. So the Monte Carlo's figure is only an estimate: the temperature at which the order spreads across the finite sample that was simulated, or across one of its layers. Whether and where the real crystal orders would depend on its anisotropy and on quantum fluctuations, which are left out.", "The magnons are from linear spin-wave theory without anisotropy. The long waves' speed in the slowest direction couldn't be settled.", "The remaining notes are on the crystal's structure and ground state.", "The ground state's band edges weren't searched for again with spin–orbit coupling, so its gap with that may be too wide."]}, "run_times": {"this_property": ["r²SCAN+rVV10 single point, 14 runs (spin-polarised): from 9 s (22 atoms, 24 k-points) to 26 s (44 atoms, 12 k-points) on 16 vCPUs (Intel Xeon), summing to 4.9 min.", "UppASD, classical Heisenberg Monte Carlo temperature scan with the model's ground state and spin waves (4 spins and 10 couplings per cell, supercells of some thousands of spins): 45 s on 16 vCPUs (AMD EPYC).", "Together these used 90 vCPU-minutes."]}}